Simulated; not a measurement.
{"step": "Zn(C2H5)2F* → Zn(C2H5)2* + F*", "face": "Rh(111)", "about": "Part of a network of reactions for the thermal atomic layer deposition of Rh on itself. The slab was cut from the crystal at rev-vdW-DF2's lattice (a = 3.811 Å), and is 6.6 Å thick, with its lowest 50% of atoms held. In rev-vdW-DF2's tests of this slab with Cl, CO and an adatom, a finer k-mesh than the energies' moved an energy of adsorption by up to 0.01 eV (0.6%), a wider cell (where the site was the same) by 0.04 eV (2.1%), and more held layers by 0.06 eV (3.0%), where the percentages are of those energies' mean size. The clean slab has no moment in rev-vdW-DF2, but r²SCAN+rVV10 has a magnetic state that is 3 meV an atom lower, which isn't used.", "method": "Plane-wave PAW DFT in our DFT code. rev-vdW-DF2 made the structures and vibrations, from starts that learned potentials proposed, and r²SCAN+rVV10, optB88-vdW and RPBE are single points on those structures. optB88-vdW is close kin to rev-vdW-DF2, so their agreement shows little, and RPBE has no dispersion, so it binds large fragments too weakly. A star marks what is adsorbed. Each fragment is alone in its cell on a clean face, where a film that grows is crowded and rough. Energies are electronic, with no zero-point energy unless they say so. The slab is Rh64, with its lowest 32 atoms held, in a cell of 1.01 nm² by 25 Å, with a dipole correction. Its k-mesh is 2×2 shifted for structures and 3×3 shifted for energies, which are extrapolated from a Gaussian smearing of 0.2 eV. Each energy had a search for lower electronic states. rev-vdW-DF2's also tested for a magnet, and the other methods have spin only where it found one. Wavenumbers are with the slab held still, so by the reduced mass the stretch of a bond to one of its atoms is too low, by up to about half where that atom is much the lighter. Reactants and products are each at their lowest found, and apart, from runs that aren't among those timed here. For a metal complex that any cycle doses, a whole silane, H2, O2, O3 and N2O, that is only among the forms in which it lands from the gas. Atoms count as bonded within 1.22 times the sum of their covalent radii plus 0.1 Å, and hollows of different stacking aren't told apart.", "search": "The learned potential PET-MAD began 36 scans and 80 guesses with the bonds half made, and refined the lowest, which it also tried at 24 other places. Another learned potential climbed from 32 copies of the lowest tops. DFT tried 2 of the lowest paths, and a lower one may exist. Moves between sites and conformers are taken to be faster than the step. One calculator jumped between all these structures, which is the likely cause of any warning on its trajectory's energy.", "known_errors": ["Against 15 barriers of small molecules on Ru, Rh, Ir and NiAl, derived from measurements (three are those of functionals that match molecular beams, one of them RPBE), the mean absolute error was 0.41 eV (46% of the mean size) in rev-vdW-DF2, 0.50 (55%) in r²SCAN+rVV10, 0.35 (39%) in optB88-vdW and 0.16 (18%) in RPBE. On average rev-vdW-DF2 put the 7 from the gas 0.56 eV (77%) too low, the 5 splittings on the surface 0.29 eV (31%) too low and the 3 recombinations 0.28 eV (22%) too high. In rev-vdW-DF2, 29 differences between them of over 0.2 eV (0.87 on average) were 58% off, and 86% had the right sign. So rev-vdW-DF2 missed our pass mark (0.2 eV and 25%, with differences under 50% off and 85% right in sign). RPBE met it. Trends between faces are barely tested. No measured case had a halogen, a precursor or a large ligand, or was on Mo or a silicide.", "In all 26 whole reactions that were checked against tabulated enthalpies (of metal halides, carbonyls and RuO₄), all four methods put the way from the gaseous precursor to the film too far uphill, by a mean 1.6 to 1.9 eV a molecule (47% to 57% of the mean size). Their spread doesn't show this error, and how it's shared among the steps is unknown.", "A random 162 steps were searched again on PET-MAD alone, about three times as hard and from another seed. In rev-vdW-DF2 its top was over 0.1 eV lower (about 14% of a typical barrier) in 24, and that much higher in 11. Only 10 of the lower ones were converged saddles that lead to the products, and those were at most 0.5 eV lower.", "As a test of the program alone, VASP made r²SCAN+rVV10 single points on the same structures for 1099 steps of smaller fragments without spin. Its barriers differed from our DFT code's by a mean 0.004 eV (0.6% of their mean size), and by at most 0.03."], "outcome": "The top is a saddle that was converged on DFT's forces, with a negative curvature along its mode. DFT relaxations from its two sides gave the structures before and after it. Those could stop at 0.05 eV/Å, so either may be a shelf and no true minimum.", "in_rev-vdW-DF2": {"apart": {"F*": "F to 3 Rh"}, "along_the_path": {"before": {"eV_against_the_top_on_the_structures_mesh": -0.57, "parting_Zn1–F16_Å": 1.91, "bonded": "Zn to 3 Rh; C to 1 Rh (×2); F to 1 Rh"}, "top": {"eV_against_the_top_on_the_structures_mesh": 0.0, "parting_Zn1–F16_Å": 2.8, "bonded": "Zn to 3 Rh; C to 1 Rh (×2); F to 2 Rh"}, "after": {"eV_against_the_top_on_the_structures_mesh": 0.0, "parting_Zn1–F16_Å": 3.0, "bonded": "Zn to 3 Rh; C to 1 Rh (×2); F to 2 Rh"}}, "at_the_top": {"bonds_to_the_slab_Å": {"Zn1–Rh(s)": [2.43, 2.44, 2.52], "C2–Rh(s)": [2.3], "C9–Rh(s)": [2.31], "F16–Rh(s)": [2.16, 2.29]}, "own_bonds_Å": {"Zn1–C2": 2.17, "C2–C5": 1.52, "Zn1–C9": 2.15, "C9–C12": 1.52}, "bader_charge_e": -0.34, "bader_charges_e": {"Zn1": 0.76, "C2": -0.26, "C5": 0.03, "C9": -0.27, "C12": 0.03, "F16": -0.65}, "work_function_eV": {"clean": 5.43, "with_it": 4.34}, "d_band_centre_of_the_bonded_atoms_when_clean_eV": -1.77, "largest_move_of_a_slab_atom_Å": 0.2, "wavenumbers_cm-1": "81i 58 66 71 78 89 111 113 141 183 184 195 216 238 239 310 349 367 471 503 852 865 935 936 993 994 1133 1136 1174 1179 1346 1353 1358 1374 1395 1404 1414 1421 2641 2655 2835 2843 2892 2894 2926 2928 2997 3004", "structure_Å": "Zn1 0.00 0.00 1.93; C2 -0.28 2.10 2.40; H3 -1.18 2.71 2.23; H4 -0.68 1.41 3.21; C5 0.88 2.90 2.99; H6 1.09 3.78 2.36; H7 0.63 3.28 3.99; H8 1.81 2.32 3.05; C9 1.64 -1.31 2.41; H10 0.84 -1.31 3.22; H11 1.71 -2.40 2.23; C12 2.92 -0.73 3.01; H13 3.79 -0.98 2.38; H14 3.11 -1.15 4.01; H15 2.90 0.36 3.09; F16 -2.11 -1.84 1.82; Rh(s) -1.43 -0.83 0.03; Rh(s) 1.42 -0.87 0.15; Rh(s) -0.04 1.66 0.16; Rh(s) -2.70 -3.15 0.03"}}, "notes": ["Zn(C2H5)2F* has no energy, as it relaxed to ZnF* + 2 C2H5*.", "Zn(C2H5)2* has no energy, as it relaxed to Zn(C2H5)* + C2H5*."], "run_times": ["a search for a fragment's poses with the learned potential PET-MAD (80 atoms): 1,507 s on 16 vCPUs (Intel Xeon).", "a search for a step's saddles with the learned potential PET-MAD (80 atoms): 3,728 s on 16 vCPUs (AMD EPYC).", "rev-vdW-DF2 search for a saddle and its ends in our DFT code, with the learned potential PET-MAD choosing the steps, 2 runs (80 atoms): 883 to 1,186 s each on 16 vCPUs (AMD EPYC, Intel Xeon).", "rev-vdW-DF2 relaxation of a slab in our DFT code (64 atoms): 27 s on 16 vCPUs (AMD EPYC).", "rev-vdW-DF2 single point on a slab in our DFT code, with a search for lower electronic states, 3 runs (64 to 80 atoms): 18 to 473 s each on 16 vCPUs (AMD EPYC).", "r²SCAN+rVV10 single point on a slab in our DFT code, with a search for lower electronic states, 2 runs (64 to 80 atoms): 101 to 195 s each on 16 vCPUs (AMD EPYC).", "optB88-vdW single point on a slab in our DFT code, with a search for lower electronic states, 2 runs (64 to 80 atoms): 40 to 55 s each on 16 vCPUs (AMD EPYC).", "RPBE single point on a slab in our DFT code, with a search for lower electronic states, 2 runs (64 to 80 atoms): 29 to 48 s each on 16 vCPUs (AMD EPYC).", "searches for saddles and their ends with a learned potential, and not DFT (80 atoms): 43 s on one shared H100.", "rev-vdW-DF2 force constants of an adsorbate by finite differences in our DFT code, 3 runs (80 atoms): 600 to 768 s each on 16 vCPUs (AMD EPYC, Intel Xeon)."]}